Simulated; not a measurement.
{"formula": "Zr2RhAu", "space_group": "Amm2", "property": "Bader charges", "method": {"name": "r²SCAN, with Bader's analysis of the density", "program": "our DFT code", "known_error": "In our tests on over 100 crystals, our DFT code's and VASP's mean charges of an element differed by 0.01 e in the median, and by about 0.3 e at most, in perchlorates, where our DFT code's match a calculation with all the electrons."}, "notes": ["A Bader charge is not an oxidation state: in a salt it's usually smaller, and in an alloy it also counts how the atoms share the space.", "Our own script averages the atoms' charges, and gives any maximum of the density on a bond between two like atoms of a non-metal or metalloid to those atoms.", "Electrons between the atoms, as in an electride, count as an atom's unless the density has a maximum there.", "The values leave out spin–orbit coupling."], "values": {"mean_charges_e": {"Zr": 1.67, "Rh": -1.59, "Au": -1.75}, "mean_basin_volumes_Å3": {"Zr": 14.2, "Rh": 23.6, "Au": 25.2}}, "structure": {"cell": {"a": 4.335, "b": 3.403, "c": 10.448}, "sites": [["Zr", "2a", 0, 0, 0], ["Zr", "2b", 0.5, 0, 0.2884], ["Rh", "2a", 0, 0, 0.7445], ["Au", "2b", 0.5, 0, 0.5613]], "relaxed_in": "r²SCAN", "starting_structure": "a calculated one from the Alexandria database"}, "ground_state": {"method": "r²SCAN", "program": "our DFT code", "energy_above_hull_meV_per_atom": 6, "magnetic_order": "none"}, "run_times": {"this_property": ["Our DFT code, r²SCAN single point with Bader charges (4 atoms, 3,000 k-points): 49 s on 4 vCPUs (AMD EPYC)."]}}